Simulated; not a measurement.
{"formula": "RbCr3Te5", "space_group": "C2/m", "property": "relaxed structure and formation energy", "method": {"name": "r²SCAN+rVV10", "program": "dft"}, "notes": ["A learned potential took the relaxation's first steps, and DFT finished it. No distortion of lower symmetry was looked for, except any that an order of spins or orbitals brings, so the crystal may be unstable against one.", "The values with spin–orbit coupling rest on a further run, with no atom moved and the spins started along c. All the others leave it out.", "The hull is built from a list of measured and predicted phases of these elements, in the same method. Most of those were relaxed by a learned potential and then loosely by DFT, which in a few left the potential's cell as it was.", "In our tests the cohesive energies of 22 transition metals missed by 0.4 eV per atom on average, and a compound carries its elements' errors in proportion.", "A label such as Cr1 counts that element's sites, in the structure's order.", "The formation energy is relative to bcc Rb, antiferromagnetic bcc Cr and trigonal Te.", "Our list of phases has no other structure of this formula, so none was compared.", "r²SCAN+rVV10 can choose the wrong magnetic order, or give one to a crystal that really has none."], "caution": "Some of these results are doubtful; see the notes after them.", "values": {"formation_energy_eV_per_atom": -0.628, "energy_above_hull_meV_per_atom": 0, "cohesive_energy_eV_per_atom": 3.36, "band_gap_eV": 0.19, "gap_is_direct": false, "least_direct_gap_eV": 0.41, "density_g_per_cm3": 5.78, "volume_Å3_per_atom": 28.08, "magnetic_order": "ferrimagnetic", "kind_of_order_is_decided_in_this_method": false, "net_moment_μB_per_formula_unit": 3.0, "formation_energy_with_spin_orbit_eV_per_atom": -0.621, "band_gap_with_spin_orbit_eV": 0.0, "dimensions_of_bonding": 3, "is_polar": false, "nearest_neighbours_Å": {"Cr–Te": 2.69, "Rb–Te": 3.64}, "neighbours": {"Rb": "8 Te at 3.64 to 4.05 Å and 2 Rb at 4.03 Å", "Cr1 and Cr2": "6 Te at 2.71 to 2.81 Å [CrTe₆ octahedron, angles 84 to 96°]", "Cr3": "6 Te at 2.69 to 2.79 Å and 1 Cr at 3.10 Å [CrTe₆ octahedron, angles 86 to 96°]", "Cr4": "6 Te at 2.73 to 2.82 Å and 1 Cr at 3.10 Å [CrTe₆ octahedron, angles 83 to 96°]", "Te1": "5 Cr (1 at 2.73, 2 at 2.79 and 2 at 2.82 Å)", "Te2": "3 Cr (2 at 2.75 and 1 at 2.81 Å) and 3 Rb (2 at 3.83 and 1 at 4.05 Å)", "Te3": "3 Cr (1 at 2.69 and 2 at 2.72 Å) and 2 Rb at 3.75 Å", "Te4": "3 Cr (1 at 2.73 and 2 at 2.76 Å) and 2 Rb at 3.64 Å", "Te5": "4 Cr (2 at 2.71 and 2 at 2.76 Å) and 1 Rb at 3.66 Å"}, "lowest_mixture_of_other_formulas": [{"formula": "RbCr5Te8", "space_group": "C2/m", "share_of_atoms": 0.778, "formation_energy_eV_per_atom": -0.573, "structure_is_from": "the Materials Project"}, {"formula": "RbCrTe2", "space_group": "R3m", "share_of_atoms": 0.222, "formation_energy_eV_per_atom": -0.793, "structure_is_by_analogy": true}], "energy_above_that_mixture_meV_per_atom": -6}, "structure": {"cell": {"a": 21.558, "b": 4.03, "c": 13.945, "beta": 123.43}, "sites": [["Rb", "4i", 0.2473, 0, 0.3372], ["Cr", "2a", 0, 0, 0], ["Cr", "2c", 0, 0, 0.5], ["Cr", "4i", 0.3379, 0, 0.1139], ["Cr", "4i", 0.4896, 0, 0.7346], ["Te", "4i", 0.0762, 0, 0.8953], ["Te", "4i", 0.0929, 0, 0.4168], ["Te", "4i", 0.246, 0, 0.8837], ["Te", "4i", 0.418, 0, 0.8461], ["Te", "4i", 0.4218, 0, 0.3514]], "relaxed_in": "r²SCAN+rVV10", "before_relaxation": {"source": "a guess, made by putting other elements into another crystal's structure, and relaxing or resizing it with learned potentials", "space_group": "C2/m", "cell": {"a": 21.913, "b": 4.06, "c": 13.998, "beta": 123.13}, "sites": [["Rb", "4i", 0.2463, 0, 0.3316], ["Cr", "2a", 0, 0, 0], ["Cr", "2c", 0, 0, 0.5], ["Cr", "4i", 0.3369, 0, 0.1129], ["Cr", "4i", 0.4867, 0, 0.731], ["Te", "4i", 0.0748, 0, 0.892], ["Te", "4i", 0.0926, 0, 0.419], ["Te", "4i", 0.2452, 0, 0.8838], ["Te", "4i", 0.4186, 0, 0.8472], ["Te", "4i", 0.4232, 0, 0.3501]]}}, "notes_on_the_results": {"notes": ["Through their 6 Te, Cr1 and Cr2 each share edges with 6 Cr, and corners with 4 Cr (Cr–Te–Cr 129 to 130°). Through its 6 Te, Cr3 shares a face with 1 Cr, edges with 4 Cr, and corners with 6 Cr (Cr–Te–Cr 129 to 130°). Through its 6 Te, Cr4 shares a face with 1 Cr, edges with 6 Cr, and corners with 2 Cr (Cr–Te–Cr 130°). That count leaves out Rb.", "The relaxed crystal is itself among the listed phases, one built by analogy with a form of RbCr₃S₅.", "The magnetic order is undecided, since the lowest states are too close to rank with confidence.", "The gap depends on the order: in r²SCAN+rVV10 and on the same k-points, another state, with a net moment of 9.0 μB per formula unit, has no gap.", "The band gap runs from the top of the valence bands at Γ in the minority spin to the bottom of the conduction bands at a point near k = (0.95, 0.26, −0.51) in the other. The least direct gap within one spin lies at Γ. Here k is in the reciprocal axes of the conventional cell.", "With spin–orbit coupling it has no gap, as the valence and conduction bands, of both spins together, touch.", "Calculated moments can open a gap as narrow as this crystal's in one that is really a metal, as r²SCAN's do in TaSe₂, though a real gap may also be wider."], "on_the_method": {"known_error": "On compounds with a large volume per atom in our tests, it missed measured formation enthalpies by 0.06 eV per atom and volumes by 1.7% on average. Its competing phases and elements may have used any of our builds. Put on one zero, their energies agreed within 0.13 meV per atom in nine of ten, but about one magnetic run in fifty ended in another state."}}, "run_times": {"relaxation_and_ground_state": ["The learned potential PET-OMat, first guess at the structure, which DFT may not use (18 atoms): 7 s on 4 vCPUs (Intel Xeon).", "r²SCAN+rVV10 single point, 37 runs (spin-polarised): from 15 s (18 atoms, 81 k-points, light settings) to 4.3 min (72 atoms, 48 k-points) on 16 vCPUs (Intel Xeon), summing to 28 min.", "r²SCAN+rVV10 relaxation, 3 runs (spin-polarised, 5 steps): from 41 s (18 atoms, 81 k-points) to 5.2 min (72 atoms, 27 k-points) on 16 vCPUs (Intel Xeon), summing to 6.6 min.", "r²SCAN+rVV10 single point with band energies, 4 runs (18 atoms, spin-polarised): from 23 s (24 k-points, bands at 16 k-points) to 2.3 min (192 k-points, bands at 91 k-points) on 16 vCPUs (Intel Xeon), summing to 5.3 min.", "r²SCAN+rVV10+SOC single point with band energies (18 atoms, 24 k-points, bands at 16 k-points): 88 s on 16 vCPUs (Intel Xeon).", "Together these used 11 vCPU-hours."]}}